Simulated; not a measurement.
{"material": "amorphous SiO₂/largely crystalline HfO₂ with an oxide layer of 75% Yb and 25% In", "family": "dipole layers between amorphous silica and largely crystalline hafnia", "design": {"dopant": "Yb", "codopant": "In", "share": 25}, "added_cations_1e14_per_cm2": {"In": 1.81, "Yb": 5.44}, "method": "Learned potentials made this structure. NEP89 quenched the two films, and PET-MAD relaxed them, and then, with every mass set to 25 u, melted the middle of the stack at 5000 K, held it at 3200 K for 4.5 ps, cooled it to 1400 K in 9 ps and then to 100 K, and relaxed it. r²SCAN in VASP at 420 eV (PAW, Γ point, dipole correction) then relaxed it for up to 12 steps, towards 0.12 eV/Å. Atoms tagged 0 stayed where the potentials put them, and those tagged 2 moved as one body. A threshold shift is the vacuum step of a blank, which is the same stack with a layer of HfO₂, less this stack's. The learned potential is poor for open 4f shells, so it melted Lu in place of Yb, and only the DFT relaxation tells the two apart. There Yb is trivalent, with its 4f electrons held in the core, so their levels are left out of the gap. Our DFT code has no PAW file of Eu, Gd or Yb with 4f in the core, so VASP calculated these cells. The undoped ones are our DFT code's.", "check_against_measurements": "This method missed its check: for six elements, differences between mean shifts were 0.32 V off, where 0.25 was allowed and predicting no change gives 0.44. That supports a large change's direction, and not its size. The other quantities are unchecked. No measured shift was compared for In. No measured shift was compared for Yb.", "limits": "There is no silicon channel, gate metal or fixed charge, and the layer was put at the interface by hand. The potentials have no explicit long-range electrostatics. PET-MAD's energies favour large dipoles more than r²SCAN's do, so it probably exaggerates differences between layers. The slab's free faces can set its gap. The melt's height is fixed by an assumed volume for each oxide, which the added thickness mostly repeats.", "note": "This is one small glass. Its step scatters from glass to glass by 0.6 to 1.2 V, depending on the layer, so only the mean of many is a prediction. A state's shares are of its weight inside VASP's PAW spheres, and another division would give other shares.", "zero_of_the_shifts": "The blank only adds HfO₂ to HfO₂, which should shift nothing, yet its vacuum step lies 0.26 ± 0.05 V from that of the stack with no layer, for an unknown cause. So the zero of these shifts is unsure by about that much, and those from the blank were mostly more negative than the measured ones. This layer's mean shift is negative from the blank and positive from the stack with no layer, so the calculation doesn't show which way it moves a threshold.", "threshold_shift_of_all_cells_V": {"mean": -0.165, "standard_error": 0.072, "cells": 125, "mean_from_the_stack_with_no_layer": 0.103}, "r2SCAN": {"vacuum_step_hafnia_less_silica_eV": -1.321, "slab_gap_eV": 3.462, "highest_filled_state_shares": {"O": 0.96, "Si": 0.01, "Hf": 0.0, "Yb": 0.03, "In": 0.0}, "lowest_empty_state_shares": {"O": 0.33, "Si": 0.01, "Hf": 0.23, "Yb": 0.09, "In": 0.34}, "threshold_shift_V": -0.272, "largest_force_left_eV_per_angstrom": 0.139, "dopants": {"In": {"effective_coordination_number": 4.7, "oxygen_bond_angstrom": 2.134, "share_of_its_oxygens_on_Si": 0.33, "share_of_its_oxygens_on_Hf": 0.67}, "Yb": {"effective_coordination_number": 4.77, "oxygen_bond_angstrom": 2.188, "share_of_its_oxygens_on_Si": 0.65, "share_of_its_oxygens_on_Hf": 0.39}}, "Si_O_Si_bridges": 39, "oxygens_on_one_Si": 18, "O_O_bonds": 0}, "structure_from_the_learned_potentials": {"cell_angstrom": [10.5, 10.5, 29.0], "elements": "O O O Si O Si O Si O O O Si Si O Si O Si O O Si O O O Si Si O O O Si Si O Si O Si O Si O Si O Si O O Si O Si O O O O Si O O O O O O O O O O Si O Si O Si O O O O O Si O O O O O Hf O Hf Hf Hf Hf O O O O Hf O O Hf O O Hf O O Hf O O Hf O O O Hf O O O O Hf O Hf Hf O O O Hf O Hf O Hf O Hf O O Hf O O O O O O O O O O Hf Hf O Hf O Hf O O Hf O O O Yb Yb Yb In O O O O Yb O O In Yb O O Yb O O", "tags": "00010110010111000001011011011100011010101001101101001010110000110101000111112111221121212222221222112111212122122211121211122221211211212212211211111111111111111111", "positions_angstrom": [[5.747, 2.725, 7.641], [1.735, 3.892, 5.672], [0.318, 4.396, 7.819], [6.151, 3.186, 9.133], [6.294, 5.914, 7.501], [4.874, 6.506, 14.893], [2.421, 5.306, 9.49], [0.259, 4.372, 6.192], [9.318, 0.576, 5.411], [8.873, 2.276, 12.0], [5.131, 6.697, 5.405], [0.523, 7.773, 16.244], [0.995, 4.427, 9.338], [6.706, 2.081, 10.164], [8.843, 1.992, 6.071], [10.344, 5.91, 5.788], [7.461, 5.685, 8.603], [9.013, 8.357, 6.051], [1.593, 8.544, 7.775], [5.5, 10.041, 12.175], [6.5, 4.325, 5.45], [4.379, 0.347, 11.404], [1.24, 6.362, 15.947], [5.953, 2.95, 6.052], [3.213, 8.79, 8.616], [6.032, 8.56, 11.696], [3.918, 0.04, 8.638], [9.55, 9.889, 12.379], [3.73, 4.098, 13.511], [7.344, 2.097, 11.66], [9.634, 3.344, 5.581], [9.035, 6.769, 6.253], [1.346, 0.962, 8.443], [3.263, 4.156, 10.307], [6.566, 3.162, 12.653], [6.416, 5.857, 5.872], [2.212, 5.913, 18.692], [2.049, 9.017, 6.292], [9.812, 0.585, 10.014], [10.226, 0.905, 8.474], [6.991, 6.579, 9.888], [4.352, 7.884, 7.744], [3.193, 3.701, 6.401], [10.385, 4.827, 10.393], [7.313, 7.683, 11.07], [0.735, 9.336, 5.435], [2.898, 8.294, 10.098], [4.844, 5.322, 13.717], [9.304, 1.963, 7.64], [9.575, 9.629, 10.809], [8.743, 6.346, 7.825], [9.842, 10.011, 7.747], [8.202, 8.853, 10.382], [4.4, 3.028, 5.488], [8.05, 6.72, 12.19], [3.531, 5.275, 6.882], [4.767, 3.851, 9.761], [3.326, 4.229, 11.932], [7.236, 1.981, 5.736], [2.794, 10.474, 6.4], [9.833, 9.723, 6.147], [7.792, 6.409, 5.297], [1.636, 8.39, 11.211], [0.224, 8.553, 10.366], [3.943, 6.858, 6.508], [1.397, 7.074, 12.101], [7.516, 4.09, 8.92], [9.453, 7.25, 15.966], [2.828, 7.73, 5.694], [3.059, 2.506, 7.523], [2.815, 0.906, 7.752], [6.77, 0.662, 12.331], [5.904, 8.523, 19.992], [1.542, 1.356, 18.236], [7.229, 0.44, 19.021], [9.192, 8.062, 20.018], [0.546, 5.686, 23.272], [7.391, 2.455, 17.474], [7.619, 0.587, 16.716], [7.471, 2.341, 19.534], [2.297, 8.351, 22.168], [7.545, 5.687, 23.272], [2.64, 4.355, 14.691], [1.336, 1.87, 13.181], [7.546, 6.939, 21.689], [9.31, 10.378, 17.562], [9.295, 8.35, 22.17], [2.287, 3.221, 20.064], [7.543, 4.215, 21.884], [5.792, 3.099, 22.174], [0.544, 9.465, 21.885], [9.294, 4.539, 23.7], [7.546, 0.434, 23.278], [7.543, 1.688, 21.697], [0.97, 3.792, 16.897], [0.545, 0.434, 23.279], [5.8, 9.787, 23.7], [2.295, 4.537, 23.702], [0.702, 0.088, 16.933], [5.614, 2.772, 20.074], [7.548, 9.468, 21.881], [0.121, 1.394, 15.587], [8.158, 5.846, 19.831], [7.913, 1.092, 14.809], [5.79, 1.731, 23.651], [7.08, 4.471, 18.937], [2.293, 6.979, 23.64], [0.86, 7.031, 19.444], [5.795, 6.982, 23.642], [4.044, 5.687, 23.27], [6.132, 4.054, 17.061], [4.042, 4.214, 21.882], [9.293, 9.786, 23.703], [9.296, 1.729, 23.651], [4.039, 8.948, 19.295], [4.238, 3.41, 17.668], [5.987, 1.623, 14.209], [2.292, 1.727, 23.653], [7.558, 7.209, 16.397], [5.792, 4.541, 23.696], [3.807, 2.227, 19.324], [7.109, 9.076, 17.043], [4.088, 2.508, 13.758], [2.293, 3.096, 22.177], [0.545, 6.938, 21.687], [4.045, 6.939, 21.687], [2.297, 9.785, 23.698], [9.45, 4.882, 13.853], [9.297, 6.98, 23.644], [4.148, 8.637, 17.392], [2.279, 8.389, 20.059], [0.545, 1.687, 21.695], [5.118, 10.128, 13.79], [5.6, 0.667, 16.048], [9.293, 3.099, 22.176], [4.203, 9.647, 15.677], [4.042, 1.688, 21.695], [5.798, 8.351, 22.168], [9.94, 5.52, 19.135], [4.047, 0.434, 23.278], [4.05, 9.467, 21.884], [6.252, 3.41, 15.196], [7.649, 9.012, 19.114], [0.545, 4.214, 21.885], [0.648, 8.238, 17.81], [4.05, 0.331, 19.106], [10.132, 5.986, 12.085], [2.47, 1.163, 11.564], [2.027, 2.246, 15.096], [0.588, 3.104, 18.905], [7.814, 5.171, 16.269], [1.986, 3.071, 10.039], [7.434, 6.997, 18.397], [1.859, 9.789, 11.953], [10.01, 5.013, 15.866], [2.713, 0.362, 15.862], [0.792, 9.103, 15.45], [2.749, 5.076, 16.903], [7.281, 4.906, 13.769], [9.299, 3.001, 19.986], [3.951, 7.778, 14.798], [9.813, 1.092, 13.485], [4.815, 5.717, 16.356], [6.467, 6.917, 14.729]]}, "structure_after_r2SCAN": {"cell_angstrom": [10.5, 10.5, 29.0], "elements": "O O O Si O Si O Si O O O Si Si O Si O Si O O Si O O O Si Si O O O Si Si O Si O Si O Si O Si O Si O O Si O Si O O O O Si O O O O O O O O O O Si O Si O Si O O O O O Si O O O O O Hf O Hf Hf Hf Hf O O O O Hf O O Hf O O Hf O O Hf O O Hf O O O Hf O O O O Hf O Hf Hf O O O Hf O Hf O Hf O Hf O O Hf O O O O O O O O O O Hf Hf O Hf O Hf O O Hf O O O Yb Yb Yb In O O O O Yb O O In Yb O O Yb O O", "tags": "00010110010111000001011011011100011010101001101101001010110000110101000111112111221121212222221222112111212122122211121211122221211211212212211211111111111111111111", "positions_angstrom": [[5.747, 2.725, 7.641], [1.735, 3.892, 5.672], [0.318, 4.396, 7.819], [6.197, 3.148, 9.122], [6.294, 5.914, 7.501], [5.078, 6.861, 14.556], [2.493, 5.417, 9.334], [0.259, 4.372, 6.192], [9.318, 0.576, 5.411], [9.199, 2.131, 11.867], [5.131, 6.697, 5.405], [0.661, 8.178, 15.742], [1.046, 4.55, 9.299], [6.892, 2.039, 10.051], [8.843, 1.992, 6.071], [10.344, 5.91, 5.788], [7.461, 5.685, 8.603], [9.013, 8.357, 6.051], [1.593, 8.544, 7.775], [5.639, 10.182, 12.043], [6.5, 4.325, 5.45], [4.462, 0.416, 11.287], [1.403, 6.764, 15.505], [5.953, 2.95, 6.052], [3.239, 8.829, 8.605], [6.108, 8.674, 11.594], [3.918, 0.04, 8.638], [9.455, 9.75, 12.338], [3.947, 4.365, 13.296], [7.667, 2.124, 11.499], [9.634, 3.344, 5.581], [9.035, 6.769, 6.253], [1.346, 0.962, 8.443], [3.33, 4.307, 10.199], [6.974, 3.312, 12.416], [6.416, 5.857, 5.872], [2.464, 6.345, 18.312], [2.049, 9.017, 6.292], [9.819, 0.512, 9.985], [10.226, 0.905, 8.474], [6.937, 6.583, 9.86], [4.352, 7.884, 7.744], [3.193, 3.701, 6.401], [10.517, 5.07, 10.376], [7.331, 7.742, 10.959], [0.735, 9.336, 5.435], [2.944, 8.407, 10.112], [5.038, 5.624, 13.422], [9.304, 1.963, 7.64], [9.574, 9.575, 10.761], [8.743, 6.346, 7.825], [9.842, 10.011, 7.747], [8.242, 8.832, 10.181], [4.4, 3.028, 5.488], [8.125, 6.825, 12.061], [3.531, 5.275, 6.882], [4.818, 3.811, 9.765], [3.362, 4.55, 11.791], [7.236, 1.981, 5.736], [2.794, 10.474, 6.4], [9.833, 9.723, 6.147], [7.792, 6.409, 5.297], [1.727, 8.601, 11.227], [0.244, 8.439, 10.457], [3.943, 6.858, 6.508], [1.653, 7.381, 12.256], [7.516, 4.09, 8.92], [9.602, 7.597, 15.7], [2.828, 7.73, 5.694], [3.059, 2.506, 7.523], [2.815, 0.906, 7.752], [6.908, 0.781, 12.167], [6.259, 9.008, 19.612], [1.756, 1.678, 17.876], [7.391, 0.881, 18.642], [9.583, 8.524, 19.587], [0.893, 6.16, 22.814], [7.752, 2.875, 17.078], [7.891, 0.98, 16.39], [7.794, 2.752, 19.113], [2.644, 8.825, 21.709], [7.892, 6.161, 22.814], [2.938, 4.56, 14.548], [1.547, 2.032, 13.19], [7.894, 7.413, 21.23], [9.482, 10.628, 17.492], [9.642, 8.824, 21.712], [2.653, 3.623, 19.634], [7.891, 4.689, 21.426], [6.14, 3.573, 21.716], [0.892, 9.94, 21.426], [9.641, 5.013, 23.241], [7.894, 0.909, 22.82], [7.89, 2.162, 21.238], [1.23, 4.153, 16.589], [0.892, 0.908, 22.82], [6.147, 10.262, 23.241], [2.642, 5.011, 23.243], [0.87, 0.32, 16.763], [5.96, 3.213, 19.642], [7.895, 9.942, 21.422], [0.2, 1.666, 15.504], [8.457, 6.255, 19.383], [8.141, 1.341, 14.486], [6.137, 2.205, 23.192], [7.384, 4.889, 18.524], [2.641, 7.453, 23.181], [1.132, 7.508, 19.003], [6.142, 7.456, 23.184], [4.391, 6.161, 22.812], [6.367, 4.408, 16.706], [4.389, 4.688, 21.424], [9.64, 10.26, 23.244], [9.644, 2.203, 23.192], [4.396, 9.341, 18.968], [4.498, 3.734, 17.298], [6.199, 1.89, 13.942], [2.64, 2.201, 23.194], [7.695, 7.6, 16.043], [6.14, 5.015, 23.238], [4.177, 2.591, 18.961], [7.402, 9.478, 16.625], [4.347, 2.771, 13.394], [2.64, 3.57, 21.718], [0.892, 7.412, 21.228], [4.393, 7.413, 21.228], [2.645, 10.259, 23.239], [9.665, 5.225, 13.696], [9.645, 7.454, 23.186], [4.593, 8.863, 17.121], [2.571, 8.836, 19.616], [0.892, 2.161, 21.236], [5.295, 10.374, 13.652], [5.862, 1.032, 15.819], [9.64, 3.573, 21.717], [4.454, 9.964, 15.493], [4.389, 2.162, 21.236], [6.145, 8.825, 21.709], [10.184, 6.059, 18.516], [4.394, 0.908, 22.819], [4.397, 9.941, 21.425], [6.434, 3.688, 14.888], [8.045, 9.481, 18.673], [0.892, 4.688, 21.426], [0.997, 8.676, 17.297], [4.328, 0.705, 18.628], [10.325, 6.383, 11.97], [2.656, 1.437, 11.542], [2.149, 2.537, 15.105], [0.912, 3.44, 18.572], [7.945, 5.559, 15.896], [2.037, 3.217, 10.003], [7.689, 7.458, 18.056], [1.74, 10.135, 11.722], [10.182, 5.395, 15.707], [2.854, 0.529, 15.684], [0.66, 9.569, 14.969], [2.989, 5.507, 16.537], [7.529, 5.157, 13.523], [9.602, 3.512, 19.57], [4.112, 8.113, 14.558], [10.152, 0.934, 13.397], [5.079, 6.059, 16.024], [6.642, 7.314, 14.373]]}, "run_times": ["melt and quench of 2 cells with the learned potential PET-MAD, 64 runs (164 atoms): 4,088 to 6,541 s each on 4 vCPUs (AMD EPYC).", "r²SCAN relaxation in VASP, 127 runs (164 atoms): 902 to 9,894 s each on 16 vCPUs (AMD EPYC, Intel Xeon).", "HSE06 single point in VASP, 4 runs (164 atoms): 1,234 to 2,274 s each on 16 vCPUs (AMD EPYC).", "r²SCAN relaxation in VASP, with no result as it passed its time limit: 24,004 s on 16 vCPUs (AMD EPYC)."]}